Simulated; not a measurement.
{"material": "amorphous SiO₂/largely crystalline HfO₂ with an oxide layer of 50% Al and 50% Ca", "family": "dipole layers between amorphous silica and largely crystalline hafnia", "design": {"dopant": "Ca", "codopant": "Al", "share": 50}, "added_cations_1e14_per_cm2": {"Al": 3.63, "Ca": 3.63}, "method": "Learned potentials made this structure. NEP89 quenched the two films, and PET-MAD relaxed them, and then, with every mass set to 25 u, melted the middle of the stack at 5000 K, held it at 3200 K for 4.5 ps, cooled it to 1400 K in 9 ps and then to 100 K, and relaxed it. r²SCAN at 500 eV (PAW, Γ point, dipole correction) then relaxed it for up to 12 steps, towards 0.12 eV/Å. Atoms tagged 0 stayed where the potentials put them, and those tagged 2 moved as one body. The undoped stacks' and crystalline oxides' values were calculated beforehand in the DFT code, with the same PAW files. A threshold shift is the vacuum step of a blank, which is the same stack with a layer of HfO₂, less this stack's.", "check_against_measurements": "This method missed its check: for six elements, differences between mean shifts were 0.32 V off, where 0.25 was allowed and predicting no change gives 0.44. That supports a large change's direction, and not its size. The other quantities are unchecked. Measured with Al alone, in other stacks: +40 mV for each 10¹⁴/cm² (Suarez-Segovia et al., IEEE Electron Device Letters), and +0.12 V for 0.56 nm of its oxide (Zheng et al., IEEE Transactions on Electron Devices, 2022). No measured shift was compared for Ca.", "limits": "There is no silicon channel, gate metal or fixed charge, and the layer was put at the interface by hand. The potentials have no explicit long-range electrostatics. PET-MAD's energies favour large dipoles more than r²SCAN's do, so it probably exaggerates differences between layers. The slab's free faces can set its gap. The melt's height is fixed by an assumed volume for each oxide, which the added thickness mostly repeats.", "note": "This is one small glass. Its step scatters from glass to glass by 0.6 to 1.2 V, depending on the layer, so only the mean of many is a prediction. A state's shares are as the DFT code divides it among the atoms, and another division would give other shares.", "zero_of_the_shifts": "The blank only adds HfO₂ to HfO₂, which should shift nothing, yet its vacuum step lies 0.26 ± 0.05 V from that of the stack with no layer, for an unknown cause. So the zero of these shifts is unsure by about that much, and those from the blank were mostly more negative than the measured ones.", "threshold_shift_of_all_cells_V": {"mean": -0.407, "standard_error": 0.08, "cells": 128, "mean_from_the_stack_with_no_layer": -0.143}, "r2SCAN": {"vacuum_step_hafnia_less_silica_eV": -1.234, "slab_gap_eV": 3.988, "highest_filled_state_shares": {"O": 0.94, "Si": 0.04, "Hf": 0.0, "Al": 0.0, "Ca": 0.01}, "lowest_empty_state_shares": {"O": 0.49, "Si": 0.02, "Hf": 0.4, "Al": 0.01, "Ca": 0.08}, "threshold_shift_V": -0.29, "largest_force_left_eV_per_angstrom": 0.059, "dopants": {"Al": {"effective_coordination_number": 3.9, "oxygen_bond_angstrom": 1.758, "share_of_its_oxygens_on_Si": 0.81, "share_of_its_oxygens_on_Hf": 0.19}, "Ca": {"effective_coordination_number": 4.63, "oxygen_bond_angstrom": 2.312, "share_of_its_oxygens_on_Si": 0.56, "share_of_its_oxygens_on_Hf": 0.44}}, "Si_O_Si_bridges": 39, "oxygens_on_one_Si": 18, "O_O_bonds": 0}, "structure_from_the_learned_potentials": {"cell_angstrom": [10.5, 10.5, 29.0], "elements": "O Si Si O O O Si O O O O Si O Si Si O Si Si O O O Si Si O O O O O O O O O Si O O O Si Si O O O Si O O O O Si O Si O Si O O O O Si O O Si Si O O Si Si O O Si O Si O O O Hf O O Hf O O Hf O O O Hf Hf Hf O O Hf O O Hf O O Hf O O O Hf O O O O O O Hf Hf O O O O O O O O O O O Hf Hf O O O O O O Hf Hf O O Hf O O Hf Hf Hf O O O O Hf O Hf Hf Hf Al Al O Al Ca O Ca O Al O O Ca O O O O O Ca", "tags": "110111100111101011111011101101111001010000000011000001100111110010010000122122112221122122111222111111122111211212221221112122122211222221111221111111111111111111", "positions_angstrom": [[1.717, 2.302, 9.228], [1.978, 8.612, 9.607], [0.545, 3.571, 9.021], [2.492, 10.123, 9.698], [0.408, 4.246, 10.469], [0.38, 10.166, 12.759], [0.351, 1.09, 11.905], [4.433, 6.752, 5.434], [5.133, 9.379, 5.93], [7.197, 0.661, 9.852], [4.773, 5.442, 9.691], [7.901, 5.467, 11.029], [7.277, 9.417, 12.203], [8.955, 9.348, 7.07], [3.701, 6.503, 14.763], [5.259, 4.156, 5.49], [0.407, 8.566, 12.468], [5.746, 4.301, 15.992], [3.897, 7.95, 15.586], [4.294, 1.415, 10.058], [7.048, 6.754, 11.566], [8.358, 6.497, 8.324], [0.816, 6.273, 14.293], [5.383, 2.906, 15.176], [1.943, 1.312, 11.55], [4.256, 7.725, 7.871], [8.823, 6.271, 9.876], [6.51, 0.926, 13.778], [6.817, 6.023, 8.248], [9.816, 0.889, 10.646], [8.714, 4.732, 12.16], [2.192, 5.981, 15.121], [5.542, 0.268, 9.708], [9.848, 2.943, 8.046], [9.446, 10.3, 8.284], [5.417, 3.76, 17.554], [4.066, 5.213, 5.868], [2.653, 1.225, 10.074], [5.896, 3.523, 7.9], [5.955, 1.586, 5.975], [10.474, 4.151, 5.757], [6.244, 3.152, 6.354], [1.408, 8.662, 8.107], [2.59, 8.597, 5.867], [10.284, 9.016, 6.145], [8.441, 7.936, 7.644], [5.92, 1.382, 15.216], [8.767, 8.975, 10.154], [6.064, 0.06, 6.588], [7.864, 3.404, 6.168], [1.165, 8.214, 6.574], [2.559, 4.74, 5.42], [1.379, 4.453, 7.923], [5.152, 9.43, 10.458], [1.192, 7.803, 13.7], [1.242, 4.994, 6.372], [0.971, 6.608, 6.403], [2.744, 7.039, 9.645], [7.182, 9.934, 13.685], [8.726, 0.017, 9.76], [6.075, 8.912, 14.305], [7.034, 4.33, 10.226], [9.262, 3.897, 6.832], [3.867, 6.323, 8.661], [3.871, 6.625, 13.16], [5.434, 0.229, 8.088], [4.122, 8.143, 6.273], [1.251, 8.266, 11.054], [6.134, 4.733, 8.961], [9.126, 5.378, 7.474], [7.634, 10.082, 6.431], [3.843, 5.244, 7.467], [3.766, 2.356, 18.338], [5.528, 7.696, 21.763], [5.527, 10.419, 21.57], [0.336, 2.316, 18.159], [9.028, 7.695, 21.762], [7.28, 5.21, 23.524], [0.281, 7.552, 18.263], [9.098, 3.433, 17.865], [9.03, 10.419, 21.57], [0.277, 2.769, 23.574], [9.028, 3.917, 23.151], [9.025, 4.885, 19.425], [7.311, 2.298, 18.252], [3.777, 5.21, 23.525], [9.026, 2.445, 21.762], [9.028, 0.07, 16.27], [3.777, 8.018, 23.577], [7.277, 2.768, 23.58], [9.049, 10.099, 19.549], [0.216, 1.021, 16.232], [0.359, 1.054, 19.798], [9.029, 9.166, 23.153], [0.278, 8.018, 23.576], [0.279, 10.46, 23.527], [9.043, 6.246, 17.807], [2.02, 4.935, 19.435], [5.615, 6.376, 17.978], [5.492, 1.257, 18.138], [7.348, 6.324, 19.88], [7.292, 9.067, 19.541], [0.265, 8.969, 19.748], [0.277, 5.21, 23.525], [2.028, 3.916, 23.151], [7.188, 7.58, 18.059], [3.743, 6.249, 19.925], [7.261, 1.296, 16.225], [7.278, 10.459, 23.527], [3.812, 9.12, 19.494], [3.836, 3.792, 19.675], [9.03, 5.17, 21.567], [0.286, 3.782, 19.667], [2.029, 10.418, 21.57], [5.528, 5.17, 21.568], [5.528, 2.445, 21.764], [7.294, 1.088, 19.935], [5.528, 3.916, 23.152], [7.277, 6.581, 22.051], [2.036, 3.454, 17.867], [8.939, 1.008, 18.117], [9.225, 8.998, 17.612], [2.028, 2.444, 21.762], [7.474, 7.42, 16.124], [3.778, 2.769, 23.577], [3.778, 1.33, 22.053], [5.494, 5.086, 19.466], [7.278, 8.018, 23.578], [2.027, 5.17, 21.568], [2.028, 9.166, 23.152], [2.3, 0.962, 17.869], [5.719, 9.045, 17.517], [0.277, 6.58, 22.05], [5.529, 9.166, 23.153], [0.276, 1.33, 22.052], [2.027, 7.696, 21.76], [3.778, 10.46, 23.528], [1.726, 8.905, 17.654], [0.166, 6.314, 19.914], [2.066, 10.119, 19.415], [0.823, 5.227, 13.02], [7.277, 1.33, 22.053], [3.777, 6.581, 22.05], [5.51, 10.192, 19.423], [8.196, 8.131, 11.489], [10.281, 4.04, 12.16], [4.724, 5.422, 15.436], [8.468, 6.007, 16.005], [2.157, 10.328, 15.927], [7.306, 4.674, 15.892], [2.426, 5.863, 11.596], [1.77, 6.244, 17.956], [5.252, 9.084, 15.808], [3.732, 1.1, 19.956], [10.007, 6.147, 15.195], [5.306, 8.141, 12.17], [9.552, 7.752, 12.462], [7.194, 3.818, 19.553], [8.573, 9.918, 14.492], [4.694, 0.331, 15.629], [10.403, 2.399, 12.714], [3.652, 7.495, 17.948]]}, "structure_after_r2SCAN": {"cell_angstrom": [10.5, 10.5, 29.0], "elements": "O Si Si O O O Si O O O O Si O Si Si O Si Si O O O Si Si O O O O O O O O O Si O O O Si Si O O O Si O O O O Si O Si O Si O O O O Si O O Si Si O O Si Si O O Si O Si O O O Hf O O Hf O O Hf O O O Hf Hf Hf O O Hf O O Hf O O Hf O O O Hf O O O O O O Hf Hf O O O O O O O O O O O Hf Hf O O O O O O Hf Hf O O Hf O O Hf Hf Hf O O O O Hf O Hf Hf Hf Al Al O Al Ca O Ca O Al O O Ca O O O O O Ca", "tags": "110111100111101011111011101101111001010000000011000001100111110010010000122122112221122122111222111111122111211212221221112122122211222221111221111111111111111111", "positions_angstrom": [[1.703, 2.296, 9.221], [1.965, 8.602, 9.612], [0.545, 3.571, 9.021], [2.49, 10.108, 9.706], [0.402, 4.239, 10.477], [0.337, 10.17, 12.748], [0.317, 1.084, 11.884], [4.433, 6.752, 5.434], [5.133, 9.379, 5.93], [7.174, 0.718, 9.842], [4.776, 5.447, 9.683], [7.879, 5.499, 11.03], [7.196, 9.452, 12.294], [8.955, 9.348, 7.07], [3.567, 6.558, 14.83], [5.259, 4.156, 5.49], [0.35, 8.571, 12.461], [5.608, 4.36, 16.07], [3.745, 7.999, 15.656], [4.27, 1.419, 10.045], [7.006, 6.777, 11.561], [8.358, 6.497, 8.324], [0.697, 6.28, 14.328], [5.261, 2.97, 15.242], [1.91, 1.292, 11.527], [4.256, 7.725, 7.871], [8.815, 6.271, 9.876], [6.371, 0.975, 13.853], [6.817, 6.023, 8.248], [9.79, 0.872, 10.63], [8.677, 4.75, 12.163], [2.063, 6.014, 15.18], [5.529, 0.286, 9.708], [9.848, 2.943, 8.046], [9.446, 10.3, 8.284], [5.268, 3.819, 17.629], [4.066, 5.213, 5.868], [2.632, 1.214, 10.058], [5.896, 3.523, 7.9], [5.955, 1.586, 5.975], [10.474, 4.151, 5.757], [6.244, 3.152, 6.354], [1.408, 8.662, 8.107], [2.59, 8.597, 5.867], [10.284, 9.016, 6.145], [8.441, 7.936, 7.644], [5.775, 1.441, 15.288], [8.621, 9.0, 10.145], [6.064, 0.06, 6.588], [7.864, 3.404, 6.168], [1.165, 8.214, 6.574], [2.559, 4.74, 5.42], [1.379, 4.453, 7.923], [5.16, 9.453, 10.479], [1.09, 7.796, 13.707], [1.242, 4.994, 6.372], [0.971, 6.608, 6.403], [2.748, 7.041, 9.659], [7.055, 9.985, 13.769], [8.681, 0.036, 9.74], [5.931, 8.967, 14.372], [7.022, 4.344, 10.236], [9.262, 3.897, 6.832], [3.867, 6.323, 8.661], [3.758, 6.679, 13.225], [5.434, 0.229, 8.088], [4.122, 8.143, 6.273], [1.218, 8.258, 11.057], [6.134, 4.733, 8.961], [9.126, 5.378, 7.474], [7.634, 10.082, 6.431], [3.843, 5.244, 7.467], [3.597, 2.419, 18.44], [5.349, 7.755, 21.865], [5.348, 10.478, 21.671], [0.152, 2.39, 18.27], [8.848, 7.754, 21.863], [7.1, 5.268, 23.626], [0.107, 7.619, 18.38], [8.917, 3.502, 17.976], [8.851, 10.478, 21.672], [0.098, 2.828, 23.676], [8.848, 3.976, 23.253], [8.848, 4.953, 19.521], [7.127, 2.363, 18.358], [3.598, 5.269, 23.626], [8.846, 2.504, 21.863], [8.853, 0.131, 16.388], [3.598, 8.077, 23.678], [7.098, 2.827, 23.681], [8.873, 10.162, 19.652], [0.031, 1.078, 16.349], [0.18, 1.115, 19.894], [8.85, 9.225, 23.255], [0.099, 8.077, 23.678], [0.099, 10.519, 23.628], [8.896, 6.303, 17.883], [1.85, 4.996, 19.535], [5.446, 6.434, 18.06], [5.314, 1.313, 18.243], [7.184, 6.396, 19.964], [7.117, 9.131, 19.624], [0.097, 9.031, 19.871], [0.097, 5.269, 23.626], [1.849, 3.975, 23.253], [7.014, 7.642, 18.135], [3.572, 6.318, 20.018], [7.091, 1.356, 16.321], [7.098, 10.518, 23.628], [3.637, 9.19, 19.588], [3.679, 3.86, 19.765], [8.85, 5.228, 21.669], [0.104, 3.846, 19.773], [1.849, 10.477, 21.671], [5.349, 5.229, 21.67], [5.349, 2.504, 21.866], [7.117, 1.151, 20.039], [5.349, 3.975, 23.253], [7.098, 6.64, 22.152], [1.857, 3.522, 17.993], [8.753, 1.078, 18.226], [9.059, 9.061, 17.732], [1.849, 2.503, 21.863], [7.359, 7.498, 16.207], [3.599, 2.828, 23.679], [3.598, 1.388, 22.154], [5.323, 5.156, 19.559], [7.099, 8.076, 23.68], [1.848, 5.228, 21.67], [1.849, 9.224, 23.254], [2.132, 1.034, 17.969], [5.541, 9.102, 17.593], [0.098, 6.639, 22.152], [5.349, 9.225, 23.255], [0.097, 1.389, 22.153], [1.848, 7.755, 21.862], [3.598, 10.519, 23.629], [1.551, 8.979, 17.763], [-0.019, 6.379, 20.019], [1.888, 10.186, 19.519], [0.743, 5.22, 13.064], [7.098, 1.389, 22.154], [3.598, 6.64, 22.152], [5.337, 10.25, 19.523], [8.098, 8.194, 11.521], [10.233, 4.042, 12.156], [4.587, 5.478, 15.506], [8.341, 6.071, 16.076], [1.987, 10.406, 16.056], [7.164, 4.748, 15.978], [2.343, 5.899, 11.643], [1.596, 6.313, 18.07], [5.095, 9.145, 15.873], [3.543, 1.171, 20.055], [9.876, 6.184, 15.226], [5.23, 8.154, 12.206], [9.482, 7.787, 12.429], [7.011, 3.885, 19.654], [8.433, 9.99, 14.597], [4.556, 0.389, 15.7], [10.374, 2.397, 12.688], [3.481, 7.564, 18.038]]}, "run_times": ["melt and quench of 2 cells with the learned potential PET-MAD, 64 runs (162 atoms): 1,917 to 4,628 s each on 4 vCPUs (AMD EPYC, Intel Xeon).", "r²SCAN relaxation, 128 runs (162 atoms): 103 to 1,247 s each on 16 vCPUs (AMD EPYC, Intel Xeon).", "HSE06 single point, 4 runs (162 atoms): 404 to 486 s each on 16 vCPUs (AMD EPYC)."]}